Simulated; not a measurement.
{"formula": "CsUCl4", "space_group": "C2/c", "property": "band gap", "method": {"name": "HSE06, without phonons or spin–orbit coupling", "program": "dft", "known_error": "We have no test on such magnets, and in our tests on four magnetic dioxides of actinides HSE06 missed the measured gap by 0.3 eV on average."}, "notes": ["HSE06's band edges were sought on its k-mesh, at points where the ground state's bands lie at or near their edges, and where its own levels pointed to a narrower gap. So a place that symmetry doesn't fix is usually taken from those bands, and is only rough.", "HSE06 with spin–orbit coupling isn't set up here for magnets.", "Spin–orbit coupling, which is left out, splits a partly filled f shell, and may change this gap markedly.", "Coordinates of k are in the reciprocal axes of the conventional cell.", "The remaining notes are on the crystal's structure and ground state.", "The ground state's moments on uranium are the spins alone, without the orbital moments that spin–orbit coupling brings. The real moments on uranium, and their order, may be quite different, or they may vanish.", "The ground state's two gaps alone don't show whether spin–orbit coupling has inverted the bands.", "r²SCAN+U can choose the wrong magnetic order, or give one to a crystal that really has none."], "caution": "The crystal's structure or ground state is in some doubt; see the notes after the results.", "structure": {"cell": {"a": 8.591, "b": 14.735, "c": 6.868, "beta": 103.05}, "sites": [["Cs", "4e", 0, 0.1466, 0.25], ["U", "4e", 0, 0.499, 0.25], ["Cl", "8f", 0.0829, 0.3509, 0.5252], ["Cl", "8f", 0.2358, 0.0483, 0.9271]], "relaxed_in": "r²SCAN+U (U = 1 eV on uranium)", "starting_structure": "a calculated one from the Alexandria database"}, "values": {"band_gap_eV": 0.87, "gap_type": "direct", "valence_top_at": "near k = (0.61, 0, 0)", "conduction_bottom_at": "near k = (0.61, 0, 0)", "least_direct_gap_eV": 0.87, "band_gap_with_spin_orbit_eV": null, "sizes_of_the_largest_moments_within_atomic_spheres_μB": {"U": 2.59}}, "ground_state": {"method": "r²SCAN+U", "program": "dft", "energy_above_hull_meV_per_atom": 65, "band_gap_eV": 0.37, "band_gap_with_spin_orbit_eV": 0.55, "magnetic_order": "ferromagnetic", "kind_of_order_is_decided_in_this_method": false}, "notes_on_the_results": {"notes": ["Both edges belong to the majority spin.", "The conduction bands are as low at the zone-boundary point k = (0.5, 0.5, 0), to within 0.01 eV.", "The remaining notes are on the crystal's structure and ground state.", "The magnetic order is undecided, since the lowest states are too close to rank with confidence."]}, "run_times": {"this_property": ["HSE06 single point with band energies (12 atoms, 3×3×3 k-mesh, bands at 8 k-points, spin-polarised): 5.9 min on 16 vCPUs (AMD EPYC).", "HSE06 single point with band energies (12 atoms, 3×3×3 k-mesh, bands at 8 k-points, spin-polarised): 8.8 min on 32 vCPUs (Intel Xeon).", "PBEsol+U single point, 3 runs (12 atoms, 6 k-points, spin-polarised): 19 s to 2.7 min each on 4 vCPUs (Intel Xeon), summing to 4.0 min.", "PBEsol+U search for the lowest filling of the orbitals (12 atoms, 6 k-points, spin-polarised, light settings): 5.6 min on 4 vCPUs (Intel Xeon).", "Together these used 6.9 vCPU-hours."]}}